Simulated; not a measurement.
{"formula": "Sc5Ag3", "space_group": "P6_3/mcm", "property": "Bader charges", "method": {"name": "r²SCAN, with Bader's analysis of the density", "program": "our DFT code", "known_error": "In our tests on over 100 crystals, our DFT code's and VASP's mean charges of an element differed by 0.01 e in the median, and by about 0.3 e at most, in perchlorates, where our DFT code's match a calculation with all the electrons."}, "notes": ["A Bader charge is not an oxidation state: in a salt it's usually smaller, and in an alloy it also counts how the atoms share the space.", "Our own script averages the atoms' charges, and gives any maximum of the density on a bond between two like atoms of a non-metal or metalloid to those atoms.", "Electrons between the atoms, as in an electride, count as an atom's unless the density has a maximum there."], "caution": "The crystal's structure or ground state is in some doubt; see the notes after the results.", "values": {"mean_charges_e": {"Sc": 1.26, "Ag": -2.1}, "mean_basin_volumes_Å3": {"Sc": 14.8, "Ag": 32.3}}, "structure": {"cell": {"a": 8.389, "c": 5.605}, "sites": [["Sc", "4d", "1/3", "2/3", 0], ["Sc", "6g", 0.2384, 0, 0.25], ["Ag", "6g", 0.5983, 0, 0.25]], "relaxed_in": "r²SCAN", "starting_structure": "a calculated one from the Alexandria database"}, "ground_state": {"method": "r²SCAN", "program": "our DFT code", "energy_above_hull_meV_per_atom": 70, "magnetic_order": "none"}, "notes_on_the_results": {"notes": ["The remaining notes are on the crystal's structure and ground state.", "Another structure of this formula, one from Alexandria in space group P4/mmm, lies 45 meV per atom below the crystal."]}, "run_times": {"this_property": ["Our DFT code, r²SCAN single point with Bader charges (16 atoms, 324 k-points): 31 s on 4 vCPUs (Intel Xeon)."]}}